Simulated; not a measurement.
{"formula": "GeTe", "space_group": "Pnma", "property": "Seebeck coefficient against doping and temperature", "of": {"carriers": "holes"}, "method": {"name": "Boltzmann equation at a constant relaxation time, on r²SCAN's bands with spin–orbit coupling and without rVV10", "program": "The DFT code and BoltzTraP2 26.3.1", "known_error": "In our tests on 18 doped crystals with gaps under 1 eV in r²SCAN, it missed 76 measured coefficients by 24 μV/K in the median, and nine in ten by under 100."}, "notes": ["BoltzTraP2 interpolated the bands from 655 k-points that symmetry leaves distinct, and misses further points near the edges by about 2 meV.", "Each mass is that of one parabolic band with as many holes and the same conductivity or Seebeck coefficient. Those are of the holes alone, and count the undoped crystal's own among them.", "The values without an axis are for grains of all orientations side by side.", "While one sign of carrier conducts, the coefficient depends on how the relaxation time changes with energy, and not on its length. The second set of values has scattering in proportion to the density of states, which in doped crystals missed measurements by more, nearly always falling short, and sometimes had the wrong sign.", "The highest power factor is sought among the dopings of 10¹⁷ to 10²¹ per cm³ that give the coefficient the carriers' own sign, and leave the Fermi level within 0.5 eV of the gap.", "Doping only moves the Fermi level in the static crystal's bands, which is crude at 10²¹ per cm³. Phonon drag and polarons are left out, and whether the crystal can be so doped or so heated isn't calculated."], "caution": "Some of these results are doubtful; see the notes after them.", "values": {"net_doping_per_cm3": [1e+18, 1e+19, 1e+20, 1e+21], "seebeck_coefficient_microvolt_per_K": {"300 K": [411, 227, 84, 29], "600 K": [14, 258, 153, 57], "900 K": [-43, 53, 195, 83]}, "seebeck_coefficient_with_scattering_by_density_of_states_microvolt_per_K": {"300 K": [355, 172, 42, -8], "600 K": [37, 204, 85, -11], "900 K": [-48, 23, 111, 0]}, "seebeck_coefficient_by_axis_microvolt_per_K": {"a": {"300 K": [342, 205, 53, 61], "600 K": [-380, -103, 133, 97], "900 K": [-320, -310, 82, 126]}, "b": {"300 K": [429, 240, 96, 34], "600 K": [330, 329, 170, 66], "900 K": [265, 293, 225, 95]}, "c": {"300 K": [413, 223, 79, 13], "600 K": [338, 304, 141, 33], "900 K": [249, 267, 187, 55]}}, "conductivity_over_relaxation_time_1e18_per_ohm_m_s": {"300 K": [0.099, 0.97, 8.8, 51], "600 K": [0.53, 1.0, 8.1, 48], "900 K": [2.2, 2.3, 7.2, 44]}, "conductivity_over_relaxation_time_by_axis_1e18_per_ohm_m_s": {"a": {"300 K": [0.031, 0.28, 1.9, 15], "600 K": [0.71, 0.41, 1.6, 14], "900 K": [3.5, 2.6, 1.8, 13]}, "b": {"300 K": [0.1, 1.0, 11, 80], "600 K": [0.39, 1.1, 11, 76], "900 K": [1.5, 2.0, 9.8, 71]}, "c": {"300 K": [0.16, 1.6, 14, 58], "600 K": [0.49, 1.5, 12, 54], "900 K": [1.7, 2.2, 10, 48]}}, "undoped_seebeck_coefficient_microvolt_per_K": {"300 K": -67, "600 K": -51, "900 K": -54}, "undoped_seebeck_coefficient_with_scattering_by_density_of_states_microvolt_per_K": {"300 K": 79, "600 K": -17, "900 K": -56}, "undoped_seebeck_coefficient_by_axis_microvolt_per_K": {"a": {"300 K": -570, "600 K": -387, "900 K": -320}, "b": {"300 K": 419, "600 K": 304, "900 K": 260}, "c": {"300 K": 514, "600 K": 326, "900 K": 245}}, "undoped_conductivity_over_relaxation_time_1e18_per_ohm_m_s": {"300 K": 0.014, "600 K": 0.53, "900 K": 2.3}, "undoped_conductivity_over_relaxation_time_by_axis_1e18_per_ohm_m_s": {"a": {"300 K": 0.022, "600 K": 0.83, "900 K": 3.6}, "b": {"300 K": 0.0083, "600 K": 0.34, "900 K": 1.5}, "c": {"300 K": 0.012, "600 K": 0.42, "900 K": 1.6}}, "undoped_carriers_of_each_sign_per_cm3": {"300 K": 6.6e+16, "600 K": 2.7e+18, "900 K": 1.3e+19}, "fermi_level_below_the_valence_band_top_eV": {"300 K": [-0.06, 0.01, 0.13, 0.39], "600 K": [-0.12, -0.05, 0.1, 0.37], "900 K": [-0.13, -0.1, 0.05, 0.35]}, "conductivity_mass_in_electron_masses": {"300 K": [0.29, 0.29, 0.32, 0.55], "600 K": [0.32, 0.32, 0.35, 0.59], "900 K": [0.37, 0.38, 0.4, 0.64]}, "seebeck_mass_in_electron_masses": {"300 K": [0.56, 0.56, 0.64, 0.96], "600 K": [0.62, 0.63, 0.68, 0.96], "900 K": [0.71, 0.71, 0.75, 0.97]}, "highest_power_factor_over_relaxation_time_1e10_W_per_m_K2_s": {"300 K": 6.4, "600 K": 20, "900 K": 36}, "doping_at_that_power_factor_per_cm3": {"300 K": 6e+19, "600 K": 2e+20, "900 K": 4e+20}, "seebeck_coefficient_at_that_power_factor_microvolt_per_K": {"300 K": 112, "600 K": 112, "900 K": 126}, "gap_of_these_bands_eV": 0.28}, "structure": {"cell": {"a": 11.815, "b": 4.14, "c": 4.635}, "sites": [["Ge", "4c", 0.1299, 0.25, 0.0945], ["Te", "4c", 0.358, 0.25, 0.9925]], "relaxed_in": "r²SCAN+rVV10", "starting_structure": "a calculated one from the Materials Project"}, "ground_state": {"method": "r²SCAN+rVV10", "program": "dft", "energy_above_hull_meV_per_atom": 57, "magnetic_order": "none"}, "notes_on_the_results": {"notes": ["The undoped crystal's own electrons and holes change the coefficient by 10 μV/K or more up to 10¹⁹ per cm³ at 600 K and up to 10²⁰ at 900 K, and the second set's often at heavier doping and lower temperature too. Those values, of which some even have their sign reversed, hang on the gap, and on giving electrons and holes the same relaxation time. r²SCAN usually makes a gap too narrow. HSE06 gives these bands a gap of 0.48 eV.", "The bands have a gap of 0.28 eV, against a gap of 0.32 eV without spin–orbit coupling.", "Within 0.3 eV of their top, the valence bands have maxima at a point near k = (0, 0, 0.37) (2 valleys) and at Γ (one valley, 0.25 eV lower). Here k is in the reciprocal axes of the conventional cell. Valleys with a barrier of under 15 meV between them count as one.", "The undoped values hang on the gap, and the coefficient above all on the assumption that electrons and holes have the same relaxation time. At 300 K the two sets disagree even in its sign, so the bands alone don't settle it. At 300 K they hold only for a perfect crystal, since a real one's defects can outnumber so few carriers.", "The remaining notes are on the crystal's structure and ground state.", "Started from a learned potential's guess instead, DFT relaxes the crystal into another form, with space group Pnma and 26.71 Å³ per atom, which is 15 meV per atom lower.", "The crystal lies 57 meV per atom above another structure of this formula, one from Alexandria in space group R-3m.", "Another structure of this formula, one from the Materials Project in space group R3m, lies 32 meV per atom below the crystal.", "In r²SCAN+rVV10, a gap as narrow as this crystal's is often half the real one, or less."]}, "run_times": {"this_property": ["r²SCAN single point, 2 runs (8 atoms): 10 s (36 k-points) and 14 s (168 k-points) on 4 vCPUs.", "r²SCAN single point with band energies (8 atoms, 100 k-points, bands at 125 k-points): 10 s on 16 vCPUs (AMD EPYC).", "r²SCAN single point with band energies, 2 runs (8 atoms, 100 k-points): 10 s (bands at 19 k-points) and 11 s (bands at 28 k-points) on 4 vCPUs (AMD EPYC).", "r²SCAN+SOC single point with band energies, 4 runs (8 atoms, 80 k-points): from 19 s (bands at 44 k-points) to 51 s (bands at 251 k-points) on 16 vCPUs (AMD EPYC), summing to 2.6 min.", "BoltzTraP2, band interpolation and Boltzmann transport (8 atoms, 10 bands, 655 irreducible k-points): 18 s on 4 vCPUs (AMD EPYC).", "BoltzTraP2, band interpolation and search for valleys (8 atoms, 10 bands, 655 irreducible k-points): 16 s on 4 vCPUs (AMD EPYC).", "Together these used 50 vCPU-minutes."]}}